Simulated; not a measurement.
{"formula": "Fe3IrP2", "space_group": "Pmc2_1", "property": "orbital make-up of the electronic states", "method": {"name": "r²SCAN, with Löwdin's projections of the states", "program": "our DFT code", "known_error": "In our tests on 61 crystals, our DFT code and VASP agreed within 0.05 eV on a centre and 1 point on a share nine times in ten, but another choice of orbitals often changes a share by 10 to 60% of itself, and typically moves a centre by 0.1 eV, or by 0.3 for an early metal's d and 0.7 for a metal's p."}, "notes": ["Our DFT code projects the states on free atoms' orbitals, made orthogonal by Löwdin's method, and our own script averages over energy, so counts and shares are approximate.", "A shell's centre is the mean energy of the middle 80% of its filled states, over all its element's atoms, and its marks are the means around their 10% and 90% points. Its count includes its share of the bonds, so a formally empty shell has one too.", "Energies are from the Fermi level, and states are counted down to −12 eV, or −17 for P 3p. A shell may have gaps between its marks, so its centre is a mean and needn't be a level. Weight in a distant band can pull a mark far out, and the centre too.", "Densities of states are of both spins, and are converged to about 5%, except beside narrow peaks and in dips. Those at the Fermi level are averaged over about 0.1 eV, so beside a steep edge they take in its tail.", "The rest of the states lies in shells that aren't named, such as most elements' outer s, or in no orbital, as between the atoms. Most metals' empty p shells aren't projected on, so their neighbours' counts and shares take in part of that weight.", "These states are calculated without spin–orbit coupling, which would split Ir 5d.", "The remaining notes are on the crystal's structure and ground state.", "r²SCAN puts the magnetic metals Cr, Fe and Co too low in energy beside many of their compounds, so one that has been made can seem unstable, most of all where that element is among its competing phases.", "r²SCAN can give a metal moments that are too large, or that the real one lacks, and can choose the wrong order."], "structure": {"cell": {"a": 3.683, "b": 6.557, "c": 5.72}, "sites": [["Fe", "2a", 0, 0.0806, 0], ["Fe", "2a", 0, 0.3178, 0.3916], ["Fe", "2b", 0.5, 0.1851, 0.674], ["Ir", "2b", 0.5, 0.4096, 0.0576], ["P", "2a", 0, 0.3608, 0.772], ["P", "2b", 0.5, 0.122, 0.2986]], "relaxed_in": "r²SCAN", "starting_structure": "a calculated one, made by putting other elements into a structure from the Materials Project or the Crystallography Open Database and relaxing it with the learned potential PET-OMat"}, "values": {"filled_shells": {"Fe 3d": {"electrons_per_atom": 6.9, "centre_eV": -2.46, "lower_mark_eV": -5.3, "upper_mark_eV": -0.7}, "Ir 5d": {"electrons_per_atom": 7.9, "centre_eV": -3.75, "lower_mark_eV": -6.8, "upper_mark_eV": -1.1}, "P 3p": {"electrons_per_atom": 3.6, "centre_eV": -6.02, "lower_mark_eV": -8.2, "upper_mark_eV": -2.7}}, "states_at_the_fermi_level_per_eV_per_atom": 0.21, "mean_states_per_eV_per_atom_in_ranges_from_the_fermi_level": {"−1.5 to 0 eV": 0.96, "−0.3 to 0 eV": 0.45, "0 to 0.3 eV": 0.42, "0 to 1.5 eV": 0.64}, "shares_at_the_fermi_level_percent": {"Fe 3d": 68, "Ir 5d": 18, "P 3p": 6, "the rest": 9}, "states_at_the_fermi_level_per_eV_per_atom_of_its_element": {"Fe 3d": 0.29, "Ir 5d": 0.23, "P 3p": 0.035}}, "ground_state": {"method": "r²SCAN", "program": "our DFT code", "energy_above_hull_meV_per_atom": 129, "magnetic_order": "antiferromagnetic"}, "notes_on_the_results": {"notes": ["Within 1.5 eV of the Fermi level the density of states, per eV and atom and averaged over about 0.1 eV, is highest (1.39) at −1.45 eV. Within 1.5 eV of the Fermi level it is lowest (0.21) at the Fermi level."]}, "run_times": {"this_property": ["Our DFT code, r²SCAN single point with density of states (24 atoms, 6×6×6 k-mesh, 1,200-point k-mesh for the density of states, spin-polarised): 3.4 min on 16 vCPUs (AMD EPYC)."]}}